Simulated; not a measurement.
{"formula": "La2PtCuZn4", "space_group": "Amm2", "property": "optical response and colour of a metal", "method": {"name": "r²SCAN", "program": "dft", "known_error": "In our tests on 21 metals, its reflectance near 633 nm missed the measured one by 4 percentage points in the median, but by 19 to 28 in copper, TiN and AuAl₂, and in an earlier test by 38 in VN."}, "notes": ["The spectrum is that of independent particles, without local fields or spin–orbit coupling. The free electrons' damping isn't calculated, but taken as 0.1 eV. The transitions between bands are smeared by 0.1 eV, and their lifetimes, which would smooth peaks and dips, are left out.", "A reflectance is a flat surface's at normal incidence, and the colour is that of its mirror reflection in daylight. They and ε are means over polarisations. The film is free-standing and has that mean ε, and the sunlight is AM1.5G. The sphere is far smaller than the wavelength, and a value for a range is a mean over photon energy. The dip is the lowest clear local minimum from 390 to 750 nm, and its place is only rough.", "r²SCAN misplaces the f levels of La, so the transitions from or to them are unreliable.", "The lowest plasmon is taken as the first energy at which ε₁ rises through zero with an ε₂ under 2, or under 5 if that zero is sharp. The strongest peak of energy loss can lie far higher. Over 8 eV ε₁ often grazes zero, so the plasmon can be many eV wide, and another zero could have counted. Its energy hasn't been tested against measurement."], "structure": {"cell": {"a": 7.205, "b": 4.356, "c": 9.939}, "sites": [["La", "2a", 0, 0, 0], ["La", "2b", 0.5, 0, 0.142], ["Pt", "2a", 0, 0, 0.2839], ["Cu", "2b", 0.5, 0, 0.8541], ["Zn", "4c", 0.1963, 0, 0.7173], ["Zn", "4c", 0.3159, 0, 0.4265]], "relaxed_in": "r²SCAN", "starting_structure": "a calculated one from the Open Quantum Materials Database"}, "values": {"unscreened_plasma_energy_of_free_electrons_eV": 3.42, "least_unscreened_plasma_energy_over_polarisations_eV": 2.89, "polarisation_of_plasmon_and_onset": "along b", "lowest_plasmon_eV": 12.58, "interband_onset_eV": null, "reflectance_percent": {"450 nm": 56, "550 nm": 59, "633 nm": 58, "650 nm": 58}, "permittivity_at_633_nm": {"ε1": -2.0, "ε2": 25}, "dip_in_reflectance": {"wavelength_nm": 740, "reflectance_percent": 54}, "interband_ε2": {"0.5 eV": 87, "0.75 eV": 47, "1 eV": 34, "1.25 eV": 26, "1.5 eV": 22, "2 eV": 24, "3 eV": 11, "5 eV": 6.9}, "plasmonic_quality_−ε1/ε2_at_633_nm": 0.08, "colour_CIELAB": {"L*": 81, "a*": -2, "b*": 3, "C*": 3}, "sunlight_absorbed_by_an_opaque_piece_percent": 39, "daylight_through_a_10_nm_film_percent": 20, "width_of_hyperbolic_range_eV": 0.0, "absorption_of_a_small_sphere_in_water_um2_per_um3": {"400 to 700 nm": 16, "700 to 1350 nm": 5.6}, "mean_interband_ε2_from_800_to_2500_nm": 38}, "ground_state": {"method": "r²SCAN", "program": "dft", "energy_above_hull_meV_per_atom": 34, "magnetic_order": "none"}, "notes_on_the_results": {"notes": ["The free electrons' plasma energy is 3.42 eV (3.3 along a, 4.0 along b and 2.9 along c). The plasmon is given for light polarised along b, where the crystal conducts best. That polarisation's ε₁ first rises through zero at 4.29 eV, but with an ε₂ of 5.7 that is too damped to count as a plasmon. The lowest zero that is sharp, or has little loss, is the plasmon at 12.58 eV.", "For light polarised along b, the ε₂ of the transitions between bands is already over 1 at 0.3 eV, the lowest energy that is looked at, so no onset is given. A clear window, in which it stays under 1 just above the plasmon, is looked for only where the plasmon lies under 5 eV.", "At 633 nm, depending on the polarisation, it reflects 55% along a, 58% along b and 62% along c, a contrast of 6 points by the unrounded values.", "The absorption of a small sphere of it in water has no strong, clear peak between 0.5 and 5 eV, but rises to 75 μm² per μm³ by 5 eV. The sphere's plasmon needs ε₁ near −3.5 and a small ε₂.", "From 0.74 eV to 1.91 eV, ε₁ is negative for one polarisation and positive for another, and that is the widest of several such stretches. But to count as hyperbolic it has to be larger in size than ε₂ in both, and no such range is 0.05 eV wide. Within that stretch it comes nearest at 1.64 eV, where ε is 3.3 + 17i along a, −4.2 + 20i along b and 4.3 + 29i along c."]}, "run_times": {"this_property": ["r²SCAN single point with independent-particle optics (8 atoms, 400 k-points, 200-point k-mesh for the optics, 130 bands, k·p interpolation between the k-points): 1.7 min on 4 vCPUs (AMD EPYC)."]}}